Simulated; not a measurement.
{"formula": "CaGe2O5", "space_group": "P-1", "property": "point defect", "of": {"defect": "interstitial Ca"}, "method": {"name": "HSE06 supercell at one k-point, with the atoms held where r²SCAN left them after a search in PBEsol, and corrected for its size", "program": "VASP 6.6.1, with our DFT code for the band gap and the permittivities, and pydefect 0.10.1 for the correction", "known_error": "This sort of defect wasn't checked systematically, but donors' levels deeper than 0.1 eV were 0.3 eV from measured ones on average, and anion vacancies' 0.5 eV."}, "notes": ["Charges from +2 to 0 were calculated, in a supercell of 80 atoms whose images lie 9.9 Å apart. There, at one mean-value k-point, away from Γ, VASP relaxed six defect structures with PBEsol, and then, with r²SCAN, the best at each charge that the defect held. A relaxation stops, often at its first step in the second functional, once it is predicted to gain under 4 meV more in the first or 8 meV in the second, and that gain is counted. One that runs out of steps may have up to 50 meV left. The size correction (after Kumagai and Oba) uses a static permittivity of 10.7 to 12.1 by axis.", "Only its likeliest places were calculated, so a lower one may have been missed. Only the nearest neighbours are listed, so longer bonds may be left out.", "The remaining notes are on the crystal's structure and ground state.", "The gap in r²SCAN is typically 20 to 30% too narrow, by our tests."], "caution": "Some of these results are doubtful; see the notes after them.", "values": {"host_band_gap_eV": 4.62, "stable_charges": null, "transition_levels": [{"charges": "+2/0", "above_valence_band_eV": null, "below_conduction_band_eV": null}]}, "structure": {"cell": {"a": 5.424, "b": 5.536, "c": 6.882, "alpha": 105.19, "beta": 101.96, "gamma": 106.73}, "sites": [["Ca", "2i", 0.3387, 0.6807, 0.2308], ["Ge", "1a", 0, 0, 0], ["Ge", "1b", 0, 0, 0.5], ["Ge", "2i", 0.3113, 0.6807, 0.7421], ["O", "2i", 0.068, 0.9299, 0.2459], ["O", "2i", 0.0787, 0.6851, 0.8849], ["O", "2i", 0.2597, 0.3571, 0.5812], ["O", "2i", 0.3, 0.8867, 0.589], ["O", "2i", 0.3777, 0.2346, 0.0656]], "relaxed_in": "r²SCAN", "starting_structure": "a measured one from the Crystallography Open Database"}, "ground_state": {"method": "r²SCAN", "program": "our DFT code", "energy_above_hull_meV_per_atom": 0, "magnetic_order": "none"}, "notes_on_the_results": {"notes": ["VASP then ran HSE06 on three of the defect's structures and on the perfect cell, with the atoms held. Those are the states that were stable in r²SCAN or might become so, and the hybrid hasn't tested any other charge. The valence-band top is the perfect cell's highest level, moved by r²SCAN's step from its k-point to the true top, and the gap of 4.6 eV is HSE06's by our DFT code.", "As the Fermi level rises through the gap, the defect's charge seems to go from +2 to 0. (+2/0) isn't settled: at a charge of +1, the study in r²SCAN, with self-interaction taken out, traps its electron, and the hybrid binds it less than that study does, and by under 0.6 eV if at all, on a structure from that study. Whatever that state's energy, the charges +2 and 0 cross 4.14 eV above the valence-band top and 0.49 eV below the conduction-band bottom. The charge of 0 may not be stable at all, since the state at a charge of +1 may lie lower. No negative state was found to be stable in the gap.", "Counting from the valence-band top, the study from r²SCAN's energies, in the same gap, has (+2/+1) at 3.94 eV; (+1/0) unsettled at 4.26 eV. That study's energy at a charge of +1 isn't plain r²SCAN's, whose self-interaction tends to spread a carrier. The trapped electron's energy is taken from its orbital, as calculated in the same structure without that carrier. Not all of that study's levels are settled.", "At a charge of +2, it has 6 O at 2.08 to 2.42 Å, and one Ca atom has moved 0.7 Å away from it. At a charge of 0, it has 5 O at 2.15 to 2.56 Å and 1 Ge at 2.58 Å.", "With self-interaction taken out, the study in r²SCAN traps an electron 0.68 eV from the conduction-band bottom, at a charge of +1. Methods can differ by half an eV or more on such a carrier, even on one structure.", "No run was made at a negative charge, since the search stops where PBEsol shows no level of the defect's own for more electrons, so such a state isn't ruled out.", "These further numbers aren't settled. A state at a charge of +1 isn't counted, since a carrier is bound less than in r²SCAN with its self-interaction taken out. If it is counted, then by HSE06's own states, at +2, +1 and 0, the metastable (+2/+1) lies 0.12 eV below the conduction-band bottom.", "HSE06 often makes so wide a gap too narrow, by a few tenths of an eV or, in the widest, by over 2 eV, so levels may lie further from one edge or both than is given, and one just inside the true gap may be missed.", "Another form of this crystal is 2 meV per atom lower, so this one may be unstable to a distortion that this supercell can't hold."]}, "run_times": {"this_property": ["Our DFT code, r²SCAN single point (16 atoms, 60 k-points): 7 s on 4 vCPUs (AMD EPYC).", "Our DFT code, HSE06 single point with band energies (16 atoms, 36 k-points, bands at 1 k-point): 27 s on 16 vCPUs (AMD EPYC).", "Our DFT code, r²SCAN single point with band energies (16 atoms, 120 k-points, bands at 4 k-points): 8 s on 16 vCPUs (AMD EPYC).", "Our DFT code, r²SCAN DFPT Γ-point phonons, permittivity and Born charges with their ground state (16 atoms, 60 k-points, 60-point k-mesh for the density and further k-points of its own for the field's response): 38 s on 16 vCPUs (AMD EPYC).", "pydefect, finite-size charge corrections, 14 runs: 2 to 5 s each on 4 vCPUs (AMD EPYC), summing to 45 s.", "Its runs, timed or not, include those on the perfect crystal, and the semilocal search for the defect's structures."]}}